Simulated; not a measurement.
{"formula": "Ti4SiAsN2", "space_group": "P-6m2", "property": "orbital make-up of the electronic states", "method": {"name": "r²SCAN, with Löwdin's projections of the states", "program": "our DFT code", "known_error": "In our tests on 61 crystals, our DFT code and VASP agreed within 0.05 eV on a centre and 1 point on a share nine times in ten, but another choice of orbitals often changes a share by 10 to 60% of itself, and typically moves a centre by 0.1 eV, or by 0.3 for an early metal's d and 0.7 for a metal's p."}, "notes": ["Our DFT code projects the states on free atoms' orbitals, made orthogonal by Löwdin's method, and our own script averages over energy, so counts and shares are approximate.", "A shell's centre is the mean energy of the middle 80% of its filled states, over all its element's atoms, and its marks are the means around their 10% and 90% points. Its count includes its share of the bonds, so a formally empty shell has one too.", "What a shell has below the lowest energy that is counted, as in the 2s bands of N, O and F, is left out, so its count can be short.", "Energies are from the Fermi level, and states are counted down to −12 eV, or −17 for As 4s. A shell may have gaps between its marks, so its centre is a mean and needn't be a level. Weight in a distant band can pull a mark far out, and the centre too.", "Densities of states are of both spins, and are converged to about 5%, except beside narrow peaks and in dips. Those at the Fermi level are averaged over about 0.1 eV, so beside a steep edge they take in its tail.", "The rest of the states lies in shells that aren't named, such as most elements' outer s, or in no orbital, as between the atoms. Most metals' empty p shells aren't projected on, so their neighbours' counts and shares take in part of that weight."], "structure": {"cell": {"a": 3.092, "c": 12.167}, "sites": [["Ti", "2g", 0, 0, 0.3468], ["Ti", "2h", "1/3", "2/3", 0.162], ["Si", "1a", 0, 0, 0], ["As", "1d", "1/3", "2/3", 0.5], ["N", "2i", "2/3", "1/3", 0.2547]], "relaxed_in": "r²SCAN", "starting_structure": "a calculated one from the Open Quantum Materials Database"}, "values": {"filled_shells": {"Ti 3d": {"electrons_per_atom": 2.8, "centre_eV": -2.89, "lower_mark_eV": -6.3, "upper_mark_eV": -0.4}, "Si 3p": {"electrons_per_atom": 2.9, "centre_eV": -3.44, "lower_mark_eV": -7.3, "upper_mark_eV": -1.5}, "As 4s": {"electrons_per_atom": 1.6, "centre_eV": -11.84, "lower_mark_eV": -13.5, "upper_mark_eV": -8.3}, "As 4p": {"electrons_per_atom": 3.6, "centre_eV": -3.9, "lower_mark_eV": -6.3, "upper_mark_eV": -1.1}, "N 2p": {"electrons_per_atom": 4.1, "centre_eV": -5.59, "lower_mark_eV": -6.7, "upper_mark_eV": -4.5}}, "states_at_the_fermi_level_per_eV_per_atom": 0.43, "mean_states_per_eV_per_atom_in_ranges_from_the_fermi_level": {"−1.5 to 0 eV": 0.41, "−0.3 to 0 eV": 0.45, "0 to 0.3 eV": 0.46, "0 to 1.5 eV": 0.63}, "shares_at_the_fermi_level_percent": {"Ti 3d": 82, "Si 3p": 7, "As 4p": 3, "N 2p": 3, "the rest": 4}, "states_at_the_fermi_level_per_eV_per_atom_of_its_element": {"Ti 3d": 0.7, "Si 3p": 0.24, "As 4s": 0.015, "As 4p": 0.11, "N 2p": 0.055}}, "ground_state": {"method": "r²SCAN", "program": "our DFT code", "energy_above_hull_meV_per_atom": 95, "magnetic_order": "none"}, "notes_on_the_results": {"notes": ["Within 1.5 eV of the Fermi level the density of states, per eV and atom and averaged over about 0.1 eV, is highest (0.94) at the upper end of that range. Within 1.5 eV of the Fermi level it is lowest (0.26) at −1.45 eV."]}, "run_times": {"this_property": ["Our DFT code, r²SCAN single point with density of states (8 atoms, 507 k-points, 3,456-point k-mesh for the density of states): 39 s on 4 vCPUs (AMD EPYC)."]}}